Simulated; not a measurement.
{"formula": "Ca2CoPdN", "space_group": "P4/mmm", "property": "plasma frequency and Fermi velocity", "method": {"name": "r²SCAN", "program": "The DFT code and BoltzTraP2 26.3.1", "known_error": "In our tests on 28 metals, its plasma frequencies missed the measured ones by 13% in the median and were mostly too high, most of all in the magnets Fe and FeSn, at 1.7 and 2.6 times the measured."}, "notes": ["BoltzTraP2 interpolated the bands from 1400 irreducible k-points. The sums over the Fermi surface are at 300 K, without spin–orbit coupling. The plasma frequency is Drude's, unscreened. All electrons are taken to have one mean free path λ, which isn't calculated. Correlations that make electrons heavier are left out.", "These are the figures of the magnetic order that is given, and can change much with that order.", "The remaining notes are on the crystal's structure and ground state.", "r²SCAN can give a metal moments that are too large, or that the real one lacks, and can choose the wrong order.", "r²SCAN puts the magnetic metals Cr, Fe and Co too low in energy beside many of their compounds, so this crystal's energy above the hull may be too high."], "caution": "Some of these results are doubtful; see the notes after them.", "structure": {"cell": {"a": 4.994, "c": 3.537}, "sites": [["Ca", "2e", 0, 0.5, 0.5], ["Co", "1a", 0, 0, 0], ["Pd", "1c", 0.5, 0.5, 0], ["N", "1b", 0, 0, 0.5]], "relaxed_in": "r²SCAN", "starting_structure": "a calculated one from the Alexandria database"}, "values": {"plasma_frequency_eV": 1.36, "rms_fermi_velocity_1e5_m_per_s": 3.88, "resistivity_times_mean_free_path_1e-16_ohm_m2": 115, "lowest_plasma_frequency_eV": 1.01, "highest_plasma_frequency_eV": 1.87, "resistivity_times_mean_free_path_along_best_axis_1e-16_ohm_m2": 70.0, "resistivity_times_mean_free_path_along_worst_axis_1e-16_ohm_m2": 171}, "ground_state": {"method": "r²SCAN", "program": "dft", "energy_above_hull_meV_per_atom": 42, "magnetic_order": "antiferromagnetic"}, "notes_on_the_results": {"notes": ["The plasma frequency is 1.01 eV in the ab plane and 1.87 along c, with a root mean square of 1.36. On their own k-mesh, these sums have 0.082 states per eV and atom at the Fermi level.", "The resistivity times λ is 171 × 10⁻¹⁶ Ω m² in the ab plane and 70.0 along c, with a harmonic mean of 115.", "In this method it has few carriers, whose number rests on a slight overlap of the bands, so these figures are only rough.", "The remaining notes are on the crystal's structure and ground state.", "The ground state's bands, in r²SCAN, touch or overlap only slightly, and that functional can close a real gap."]}, "run_times": {"this_property": ["r²SCAN single point with band energies, 8 runs (10 atoms, 720 k-points, spin-polarised): from 32 s (bands at 80 k-points) to 56 s (bands at 320 k-points) on 16 vCPUs (AMD EPYC), summing to 6.1 min.", "BoltzTraP2, band interpolation and Boltzmann transport, 4 runs (10 atoms, 10 bands): from 4 s (80 irreducible k-points) to 16 s (1,400 irreducible k-points) on 4 vCPUs (AMD EPYC), summing to 32 s.", "Together these used 1.7 vCPU-hours."]}}